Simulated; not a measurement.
{"formula": "BaSe2O5", "space_group": "P2_1/c", "property": "relaxed structure and formation energy", "method": {"name": "r²SCAN", "program": "dft", "known_error": "On oxides and halides in our tests, it missed measured formation enthalpies by 0.07 eV per atom and volumes by 1% on average. Its competing phases and elements may have used any of our builds. Put on one zero, their energies agreed within 0.13 meV per atom in nine of ten, but about one magnetic run in fifty ended in another state."}, "notes": ["A learned potential took the relaxation's first steps, and DFT finished it. No distortion of lower symmetry was looked for, except any that an order of spins or orbitals brings, so the crystal may be unstable against one.", "The hull is built from a list of measured and predicted phases of these elements, in the same method. Most of those were relaxed by a learned potential and then loosely by DFT, which in a few left the potential's cell as it was.", "A label such as Se1 counts that element's sites, in the structure's order.", "The formation energy is relative to bcc Ba, trigonal Se and O₂ molecules.", "Our list of phases has no other structure of this formula, so none was compared.", "The gap in r²SCAN is typically 20 to 30% too narrow, by our tests."], "values": {"formation_energy_eV_per_atom": -1.591, "energy_above_hull_meV_per_atom": 0, "cohesive_energy_eV_per_atom": 4.25, "band_gap_eV": 3.94, "gap_is_direct": true, "least_direct_gap_eV": 3.94, "density_g_per_cm3": 4.74, "volume_Å3_per_atom": 16.44, "magnetic_order": "none", "dimensions_of_bonding": 3, "is_polar": false, "nearest_neighbours_Å": {"Se–O": 1.67, "Ba–O": 2.74}, "neighbours": {"Ba": "9 O at 2.74 to 2.98 Å [1 more O at 3.39 Å]", "Se1": "3 O (1 at 1.67, 1 at 1.68 and 1 at 1.88 Å, the nearest two 103° apart)", "Se2": "3 O (2 at 1.67 and 1 at 1.84 Å)", "O1": "2 Se at 1.84 and 1.88 Å (115° apart)", "O2, O3 and O5": "1 Se at 1.67 Å and 2 Ba at 2.74 to 2.98 Å", "O4": "1 Se at 1.68 Å and 3 Ba (1 at 2.74, 1 at 2.93 and 1 at 2.95 Å)"}, "lowest_mixture_of_other_formulas": [{"formula": "BaSeO3", "space_group": "P2_1/m", "share_of_atoms": 0.625, "formation_energy_eV_per_atom": -2.066, "structure_is_from": "the Materials Project"}, {"formula": "SeO2", "space_group": "P4_2/mbc", "share_of_atoms": 0.375, "formation_energy_eV_per_atom": -0.705, "structure_is_from": "the Materials Project"}], "energy_above_that_mixture_meV_per_atom": -35}, "structure": {"cell": {"a": 4.577, "b": 11.756, "c": 9.786, "beta": 92.48}, "sites": [["Ba", "4e", 0.2434, 0.1692, 0.4619], ["Se", "4e", 0.1852, 0.6053, 0.7436], ["Se", "4e", 0.2688, 0.5808, 0.355], ["O", "4e", 0.1169, 0.0358, 0.1578], ["O", "4e", 0.1554, 0.1566, 0.7584], ["O", "4e", 0.2335, 0.6913, 0.4598], ["O", "4e", 0.2404, 0.5585, 0.9043], ["O", "4e", 0.2887, 0.6388, 0.2001]], "relaxed_in": "r²SCAN", "before_relaxation": {"source": "a calculated one from the Materials Project", "space_group": "P2_1/c", "cell": {"a": 4.58, "b": 11.759, "c": 9.801, "beta": 92.35}, "sites": [["Ba", "4e", 0.2442, 0.1698, 0.4628], ["Se", "4e", 0.1872, 0.6055, 0.7424], ["Se", "4e", 0.2677, 0.5802, 0.3549], ["O", "4e", 0.1185, 0.0358, 0.1573], ["O", "4e", 0.1555, 0.1561, 0.7588], ["O", "4e", 0.2336, 0.6903, 0.4614], ["O", "4e", 0.243, 0.5588, 0.9035], ["O", "4e", 0.2868, 0.6403, 0.2007]]}}, "notes_on_the_results": {"notes": ["Through its 9 O, Ba shares faces with 2 Ba, edges with 2 Ba and 1 Se, and corners with 2 Ba and 7 Se. Through its 3 O, Se1 shares an edge with 1 Ba, and corners with 3 Ba and 1 Se (Se–O–Se 115°). Through its 3 O, Se2 shares corners with 4 Ba and 1 Se (Se–O–Se 115°).", "The relaxed crystal is itself among the listed phases, one from the Materials Project, and the Materials Project or the COD lists a sample in its space group.", "No moments survive from a start with parallel spins.", "The band gap is direct, at a point near k = (0.47, 0.01, 0.29). Here k is in the reciprocal axes of the conventional cell."]}, "run_times": {"relaxation_and_ground_state": ["The learned potential PET-MAD, first guess at the structure, which DFT may not use (32 atoms): 12 s on 4 vCPUs (AMD EPYC).", "r²SCAN single point, 2 runs (32 atoms): 18 s (72 k-points) and 22 s (20 k-points, spin-polarised) on 16 vCPUs (AMD EPYC).", "r²SCAN relaxation (32 atoms, 20 k-points, 7 steps): 20 s on 16 vCPUs (AMD EPYC).", "r²SCAN single point with band energies, 3 runs (32 atoms, 20 k-points): from 19 s (bands at 34 k-points) to 22 s (bands at 39 k-points) on 16 vCPUs (AMD EPYC), summing to 62 s.", "Together these used 33 vCPU-minutes."]}}